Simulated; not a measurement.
{"formula": "Ba3As14", "space_group": "P2_1/c", "property": "point defect", "of": {"defect": "C on As's site", "site": ["As", "4e", 0.2932, 0.5031, 0.1855]}, "method": {"name": "r²SCAN+rVV10 supercell at one k-point, searched from several starting structures in PBEsol, corrected for its size, and set against HSE06's band edges", "program": "VASP 6.6.1, with our DFT code for the band edges and the permittivity, and pydefect 0.10.1 for the correction", "known_error": "Twenty-four acceptors' levels were 0.26 eV from measured ones on average, and mostly too deep; formation energies were 0.5 eV off for Schottky and Frenkel pairs, nearly all in halides, and a like calculation of neutral oxygen vacancies was 0.8 eV off."}, "notes": ["The remaining notes are on the crystal's structure and ground state.", "The gap in r²SCAN+rVV10 is typically 20 to 30% too narrow, by our tests."], "caution": "Some of these results are doubtful; see the notes after them.", "structure": {"cell": {"a": 6.866, "b": 13.671, "c": 12.18, "beta": 124.09}, "sites": [["Ba", "2a", 0, 0, 0], ["Ba", "4e", 0.1816, 0.1565, 0.3742], ["As", "4e", 0.0409, 0.1437, 0.639], ["As", "4e", 0.2587, 0.2213, 0.1322], ["As", "4e", 0.2932, 0.5031, 0.1855], ["As", "4e", 0.3155, 0.079, 0.8724], ["As", "4e", 0.3438, 0.7183, 0.7202], ["As", "4e", 0.3539, 0.686, 0.5265], ["As", "4e", 0.3899, 0.5595, 0.8238]], "relaxed_in": "r²SCAN+rVV10", "starting_structure": "a measured one from the Crystallography Open Database"}, "values": {"host_band_gap_eV": 1.76, "stable_charges": [3, 1, -1], "further_charges_may_be_stable": true, "transition_levels": [{"charges": "+3/+1", "above_valence_band_eV": 0.1, "below_conduction_band_eV": 1.66}, {"charges": "+1/-1", "above_valence_band_eV": 0.6, "below_conduction_band_eV": 1.16}], "formation_energy_with_fermi_level_at_valence_band_top_eV": {"+3": 2.19, "+2": 2.5, "+1": 2.39, "-1": 3.58}, "formation_energy_with_fermi_level_in_mid_gap_eV": 2.7, "growth_for_these_energies": {"favours_the_defect": "most", "chemical_potentials_from_elements_at_0_K_eV": {"C": 0.0, "As": -0.04}, "in_equilibrium_with": ["elemental C", "solid BaAs₃ from the Materials Project"]}}, "ground_state": {"method": "r²SCAN+rVV10", "program": "our DFT code", "energy_above_hull_meV_per_atom": 0, "magnetic_order": "none"}, "notes_on_the_results": {"notes": ["Charges from +3 to −1 were calculated, in a supercell of 68 atoms whose images lie 12.2 Å apart. There, at one mean-value k-point, away from Γ, VASP relaxed 17 defect structures with PBEsol, and then, with r²SCAN+rVV10, the best at each charge that the defect held. A relaxation stops, often at its first step in the second functional, once it is predicted to gain under 4 meV more in the first or 8 meV in the second, and that gain is counted. One that runs out of steps may have up to 50 meV left. The size correction (after Kumagai and Oba) uses a static permittivity of 13.7 to 18.0 by axis. Of three sites it is on the one that is lowest at a charge of −1, by 0.08 and 0.08 eV in PBEsol. Its other charges were started only there, and on another site its levels may differ. Of the seven sites that As has, only three were calculated.", "Aligned by the mean electrostatic potential, HSE06's valence-band top lies 0.18 eV below r²SCAN+rVV10's, and its conduction-band bottom 0.20 eV above r²SCAN+rVV10's, whose gap is 1.38 eV with the supercell's settings. Unless it is said below, a deep level stays put while those edges move, so its depth changes by that edge's shift.", "The level (+3/+1) takes more than one electron at once (negative U), and there the charge +2 lies 0.20 eV higher. The level (+1/−1) takes more than one electron at once, but there the charge 0 lies 0.02 eV higher with its hole self-trapped (and its self-interaction taken out), so near that a negative U isn't shown.", "At a charge of −1, it has 3 As at 1.93 to 1.99 Å, where As had 3 As at 2.40 to 2.50 Å, and lies 0.5 Å off the site, and one As atom has moved 0.7 Å towards the defect's site. At a charge of +1, it has 3 As at 1.90 to 1.94 Å, where As had 3 As at 2.40 to 2.50 Å, and lies 0.4 Å off the site, and 3 As atoms have moved 0.8 to 0.9 Å off their sites. At a charge of +3, it has 3 As at 1.89 to 1.96 Å, where As had 3 As at 2.40 to 2.50 Å, and lies 0.5 Å off the site, and 4 As atoms have moved 0.8 to 0.9 Å off their sites.", "The following capture's numbers are only for information, and aren't settled, since one of its two states is never stable. At a charge of 0 the defect can capture an electron from the conduction-band bottom, which frees 1.18 eV. The atoms then move, by 4.7 amu^½ Å in mass-weighted distance, and give 0.24 eV to phonons, so the emission peaks at 0.94 eV. Of that relaxation, 0.06 eV is the correction for the cell's size, mostly for the ions' polarisation beyond it. The motion and its forces are only those within the cell. By the forces that set off that motion, the phonons' mean energy is 23 meV, and so the Huang–Rhys factor is 10. That makes the band 0.17 eV wide at half its height in the cold, and 0.27 eV at 300 K. The two states' parabolas cross 0.92 eV up, which is the classical barrier to capture without light. Any error in HSE06's gap passes into these energies. This capture is at the level (0/−1), 0.58 eV above the valence-band top and 1.18 eV below the conduction-band bottom. That isn't among the levels above, since the state at a charge of 0 misses being stable by 0.02 eV where it comes nearest. In that state the hole traps itself. 44% of its orbital is on one As, with 16% in all on two more As nearby. The first As's bond to C, of 1.93 Å, shortens by 0.05 Å, and its bond to As, of 2.50 Å, lengthens by 0.07 Å.", "That near the valence-band top, and at so high a charge, (+3/+1) may not lie in the gap at all, given the error of the correction for the cell's size.", "With the Fermi level at the valence-band top, the formation energy is 3.01 eV at a charge of 0. By these runs that charge is never stable.", "The level (+3/+1) lies inside r²SCAN's own valence band, and would leave the gap if it moved with that edge to HSE06's. Only the nearest neighbours are listed, so longer bonds may be left out."]}, "run_times": {"this_property": ["Our DFT code, r²SCAN single point (34 atoms, 12 k-points): 34 s on 4 vCPUs (AMD EPYC).", "Our DFT code, r²SCAN single point (34 atoms, 54 k-points): 30 s on 16 vCPUs (AMD EPYC).", "Our DFT code, r²SCAN single point with band energies, 3 runs (34 atoms, 12 k-points): from 56 s (bands at 49 k-points) to 66 s (bands at 55 k-points) on 16 vCPUs (AMD EPYC), summing to 3.1 min.", "Our DFT code, HSE06 single point with band energies (34 atoms, 6 k-points, bands at 6 k-points): 6.6 min on 32 vCPUs (AMD EPYC).", "Our DFT code, r²SCAN single point with band energies (34 atoms, 24 k-points, bands at 4 k-points): 23 s on 16 vCPUs (AMD EPYC).", "Our DFT code, r²SCAN DFPT Γ-point phonons, permittivity and Born charges with their ground state (34 atoms, 36 k-points, 60-point k-mesh for the density and further k-points of its own for the field's response): 13 min on 16 vCPUs (AMD EPYC).", "pydefect, finite-size charge corrections, 34 runs: 2 to 6 s each on 4 vCPUs (AMD EPYC), summing to 1.8 min.", "Its runs, timed or not, include those on the perfect crystal, and any on an element, but not those behind its hull of competing phases."]}}